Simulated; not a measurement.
{"formula": "BaPtF6", "space_group": "R-3m", "property": "phonon spectrum", "method": {"name": "harmonic phonons by finite displacements in r²SCAN", "program": "Our DFT code for the forces and phonopy 4.13 for the interpolation, with our own scripts for the force constants and sums", "known_error": "In our tests of r²SCAN, 11 of 136 crystals with a measured structure had an imaginary mode, and in 7 crystals whose lowest mode was at 20i to 73i cm⁻¹, VASP's lay within 9 cm⁻¹ of it."}, "notes": ["The force constants are from frozen waves at 8 distinct wavevectors, on a superlattice that is at least 14 Å across.", "The LO–TO splitting is from Born charges and ε∞ found by perturbation theory in our DFT code with r²SCAN.", "The optical frequencies at Γ are without the shift of the longitudinal modes.", "The zone's boundary is listed only where a wave doubles the cell.", "The dispersion's lines are in the reciprocal axes of the conventional cell, and run from Γ up to the wave that doubles the primitive cell. A point with * is interpolated, which is least sure for the lowest branches, and can make a real mode imaginary. At ζ = 0 the longitudinal modes have their shift for that direction.", "A negative frequency is an imaginary one.", "Wavevectors q are in the reciprocal axes of the conventional cell. After ≡ comes the shortest equivalent one.", "The values leave out spin–orbit coupling.", "The remaining notes are on the crystal's structure and ground state.", "In our tests on compounds of Rh, Ir, Pd, Pt or Au with oxygen or a halogen, the gap in r²SCAN was typically 30 to 50% narrower than HSE06's, which may itself be too wide.", "With spin–orbit coupling a gap in r²SCAN is usually too narrow, so it needn't be nearer the real one than the gap without."], "caution": "Some of these results are doubtful; see the notes after them.", "structure": {"cell": {"a": 7.488, "c": 7.263}, "sites": [["Ba", "3a", 0, 0, 0], ["Pt", "3b", 0, 0, 0.5], ["F", "18h", 0.117, 0.883, 0.6671]], "relaxed_in": "r²SCAN", "starting_structure": "a calculated one from the Open Quantum Materials Database"}, "values": {"has_imaginary_modes": true, "most_imaginary_frequency_cm-1": -52, "most_imaginary_at": "Γ", "highest_frequency_cm-1": 623, "optical_frequencies_at_gamma_cm-1": [-52, 89, 89, 116, 140, 140, 223, 223, 227, 241, 241, 256, 270, 270, 297, 551, 555, 555, 584, 584, 605], "highest_longitudinal_frequency_at_gamma_cm-1": 614, "frequencies_at_zone_boundary_cm-1": {"q = (0, 1/2, 1)": [46, 60, 79, 82, 94, 105, 118, 119, 133, 195, 213, 232, 249, 250, 251, 259, 291, 306, 551, 571, 580, 588, 592, 598], "q = (1/2, 0, 1/2)": [56, 58, 75, 76, 76, 96, 111, 130, 138, 198, 228, 229, 235, 250, 253, 269, 283, 311, 555, 573, 574, 578, 599, 623], "q = (0, 0, 3/2) ≡ (0, 1, 1/2)": [70, 85, 85, 96, 96, 101, 101, 106, 154, 194, 200, 200, 229, 249, 249, 281, 281, 332, 554, 554, 569, 587, 587, 600]}, "dispersion_cm-1": {"(ζ, 0, 0)": {"ζ = 0": [-52, 0, 0, 0, 89, 116, 133, 140, 140, 223, 223, 227, 241, 248, 256, 270, 270, 297, 551, 555, 584, 584, 605, 614], "ζ = 3/8*": [33, 37, 60, 65, 86, 111, 118, 129, 137, 209, 209, 232, 245, 252, 252, 271, 279, 301, 556, 559, 582, 583, 600, 611], "ζ = 3/4": [51, 61, 81, 83, 96, 110, 112, 119, 128, 200, 208, 225, 243, 252, 254, 272, 283, 308, 560, 569, 584, 584, 595, 599], "ζ = 9/8*": [53, 66, 69, 87, 97, 112, 116, 118, 124, 200, 212, 219, 247, 251, 253, 272, 281, 309, 562, 569, 584, 587, 592, 599], "ζ = 3/2": [46, 60, 79, 82, 94, 105, 118, 119, 133, 195, 213, 232, 249, 250, 251, 259, 291, 306, 551, 571, 580, 588, 592, 598]}, "(ζ, ζ, 0)": {"ζ = 0": [-52, 0, 0, 0, 89, 116, 133, 140, 140, 223, 223, 227, 241, 248, 256, 270, 270, 297, 551, 555, 584, 584, 605, 614], "ζ = 1/6*": [24, 28, 37, 54, 87, 117, 118, 132, 141, 209, 217, 230, 246, 250, 253, 270, 276, 300, 554, 557, 583, 584, 602, 613], "ζ = 1/4": [33, 40, 72, 73, 85, 108, 117, 124, 138, 200, 214, 234, 246, 248, 254, 268, 282, 302, 553, 562, 582, 584, 601, 608], "ζ = 1/3*": [40, 48, 80, 84, 98, 99, 113, 118, 136, 195, 212, 239, 240, 250, 254, 265, 287, 304, 552, 566, 582, 585, 599, 602], "ζ = 1/2": [46, 60, 79, 82, 94, 105, 118, 119, 133, 195, 213, 232, 249, 250, 251, 259, 291, 306, 551, 571, 580, 588, 592, 598]}, "(0, 0, ζ)": {"ζ = 0": [-52, 0, 0, 0, 89, 89, 140, 140, 157, 223, 223, 227, 241, 241, 256, 270, 270, 305, 555, 555, 584, 584, 605, 613], "ζ = 3/8*": [-11, 25, 25, 70, 87, 87, 132, 134, 134, 217, 217, 230, 249, 249, 251, 271, 271, 309, 563, 563, 585, 585, 600, 614], "ζ = 3/4*": [51, 51, 79, 84, 90, 90, 116, 126, 126, 208, 208, 235, 242, 256, 256, 273, 273, 306, 573, 573, 582, 582, 597, 607], "ζ = 9/8*": [53, 71, 71, 95, 95, 114, 114, 115, 129, 204, 204, 212, 242, 250, 250, 278, 278, 317, 562, 562, 584, 586, 586, 601], "ζ = 3/2": [70, 85, 85, 96, 96, 101, 101, 106, 154, 194, 200, 200, 229, 249, 249, 281, 281, 332, 554, 554, 569, 587, 587, 600]}}, "density_of_states": {"bin_width_cm-1": 40, "percent_of_modes": [1, 12, 17, 7, 3, 12, 15, 7, 0, 0, 0, 0, 0, 4, 17, 4], "percent_imaginary": 0.1}, "mean_frequency_cm-1": null, "zero_point_energy_meV_per_atom": null, "vibrational_entropy_J_per_K_mol_atoms": null, "isochoric_heat_capacity_J_per_K_mol_atoms": null}, "ground_state": {"method": "r²SCAN", "program": "our DFT code", "energy_above_hull_meV_per_atom": 5, "magnetic_order": "none"}, "notes_on_the_results": {"notes": ["There are imaginary modes at 1 of the 8 wavevectors that were calculated. The lowest calculated mode is 52i cm⁻¹ at Γ. It has 100% of its kinetic energy on F, and moves the atoms mostly perpendicular to c. F moves furthest. So the crystal would distort at 0 K, unless zero-point motion prevents it. Heat can make such a structure stable, which harmonic phonons can't show.", "The sums over the modes don't count as values, since they need every mode to be real. With every imaginary mode, which is 0.1% of all, taken as a real one of the same size, the sums over the zone give a mean frequency of 273 cm⁻¹, a zero-point energy of 50.8 meV per atom, and at 298 K an entropy of 27.5 and a heat capacity of 20.8 J/(K·mol of atoms). The lowest gap in the spectrum runs from 157 to 187 cm⁻¹.", "The remaining notes are on the crystal's structure and ground state.", "The crystal lies 5 meV per atom above another structure of this formula, one from OQMD in space group R-3."]}, "run_times": {"this_property": ["Our DFT code, r²SCAN single point, 28 runs: from 8 s (8 atoms, 160 k-points) to 35 s (16 atoms, 80 k-points) on 4 vCPUs (AMD EPYC), summing to 12 min.", "Our DFT code, r²SCAN single point, 27 runs (32 atoms, 40 k-points): 16 to 25 s each on 16 vCPUs, summing to 8.9 min.", "Our DFT code, r²SCAN DFPT permittivity and Born charges with their ground state (8 atoms, 100 k-points, further k-points of its own for the field's response): 24 s on 4 vCPUs (AMD EPYC).", "phonopy, phonon spectrum and thermal properties from given force constants (8 atoms): 3 s on 4 vCPUs (AMD EPYC).", "phonopy, phonon density of states from given force constants (8 atoms): 3 s on 4 vCPUs (AMD EPYC).", "phonopy, phonon dispersion from given force constants (8 atoms): 2 s on 4 vCPUs (AMD EPYC).", "Together these used 3.2 vCPU-hours."]}}